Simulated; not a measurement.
{"formula": "Ba2ZnAs2", "space_group": "Ibam", "property": "dielectric response", "method": {"name": "r²SCAN perturbation theory for the field, and r²SCAN+rVV10 finite displacements for the vibrations, at 0 K", "program": "dft", "known_error": "In our tests against measurements, in r²SCAN, electronic permittivities of main-group and closed-shell compounds were typically 4% too high (65 crystals), and static ones under 20 were 4% off (85, mostly measured at room temperature)."}, "notes": ["In our tests on crystals that have gaps under 1.5 eV and no Pb or Bi, the electronic permittivity was up to 40% off.", "The indices and the reflectance, at normal incidence, hold well below the gap and above the vibrations, and the polarisability is by Clausius and Mossotti's relation. A single permittivity is a mean over directions, and the single index and the reflectance follow from the mean electronic permittivity. The principal indices are listed lowest first, and the birefringence is their spread.", "Tensors have x along a and y in the plane of a and b, and a Born tensor is that of the atom at its site's listed position, with a row for each direction of the field.", "The listed frequencies are harmonic, at Γ and transverse, with each degenerate set given once. Stability away from Γ wasn't calculated."], "caution": "Some of these results are doubtful; see the notes after them.", "structure": {"cell": {"a": 6.873, "b": 13.428, "c": 6.545}, "sites": [["Ba", "8j", 0.1959, 0.3609, 0], ["Zn", "4a", 0, 0, 0.25], ["As", "8j", 0.2012, 0.1074, 0]], "relaxed_in": "r²SCAN+rVV10", "starting_structure": "a measured one from the Crystallography Open Database"}, "values": {"static_permittivity": 19.8, "electronic_permittivity": 9.04, "ionic_permittivity": 10.8, "refractive_index": 3.01, "principal_refractive_indices": [2.889, 2.898, 3.222], "birefringence": 0.333, "reflectance_below_the_gap": 0.251, "electronic_polarisability_Å3_per_formula_unit": 26.3, "static_permittivity_tensor": [[19.2, 0, 0], [0, 15.8, 0], [0, 0, 24.6]], "electronic_permittivity_tensor": [[8.4, 0, 0], [0, 8.35, 0], [0, 0, 10.4]], "born_charges_e": [{"site": "Ba", "mean": 2.64, "tensor": [[2.63, 0.61, 0], [0.16, 2.52, 0], [0, 0, 2.76]]}, {"site": "Zn", "mean": 1.59, "tensor": [[1.24, 0, 0], [0, 1.09, 0], [0, 0, 2.44]]}, {"site": "As", "mean": -3.43, "tensor": [[-3.25, -0.54, 0], [-0.53, -3.07, 0], [0, 0, -3.98]]}], "infrared_active_frequencies_cm-1": [67, 74, 96, 103, 112, 124, 133, 155, 176, 179], "permittivity_that_each_adds": [0.06, 0.49, 3.09, 2.99, 0.18, 1.36, 0.25, 1.64, 0.28, 0.45], "other_optical_frequencies_cm-1": [67, 71, 77, 77, 82, 85, 92, 98, 114, 114, 117, 132, 153, 159, 161, 172, 197], "highest_polar_longitudinal_frequency_cm-1": 200}, "ground_state": {"method": "r²SCAN+rVV10", "program": "dft", "energy_above_hull_meV_per_atom": 0, "magnetic_order": "none"}, "notes_on_the_results": {"notes": ["The least direct gap is only 0.99 eV in r²SCAN, whose gaps are usually too narrow, so the electronic permittivity and the figures that follow from it may be too large. In our tests r²SCAN's ε∞ was 7% above measurement in GaAs, but 29% in Cu₂O, whose band edge has d states.", "Of the 10.8 that the ions add to the mean permittivity, 3.09 comes from the vibration at 96 cm⁻¹ (kinetic energy 44% Ba, 40% As and 16% Zn), 2.99 from that at 103 cm⁻¹ (66% As and 34% Ba) and 1.64 from that at 155 cm⁻¹ (70% Zn and 30% As). The lowest vibration that adds 0.1 or more is at 74 cm⁻¹ (83% Ba), and adds 0.49. The polar vibrations' mean frequency, weighted by what each adds and taken over inverse squares, is 108 cm⁻¹.", "The lowest optical vibration's kinetic energy is 87% Ba and 10% Zn, and the highest one's 57% Zn and 38% As.", "The structure's symmetry forbids piezoelectricity.", "The remaining notes are on the crystal's structure and ground state.", "Learned potentials relaxed some other structures of this formula and put them higher, and DFT didn't calculate them, so one may still be lower.", "At its size, the gap in r²SCAN+rVV10 is typically 20 to 40% too narrow, by our tests, and can be under half the real one."]}, "run_times": {"this_property": ["r²SCAN+rVV10 finite-difference Γ-point phonons with their ground state (10 atoms, 75 k-points): 37 s on 16 vCPUs (AMD EPYC).", "r²SCAN DFPT permittivity and Born charges with their ground state (10 atoms, 75 k-points, 400-point k-mesh for the density and further k-points of its own for the field's response): 78 s on 16 vCPUs (AMD EPYC).", "Together these used 31 vCPU-minutes."]}}